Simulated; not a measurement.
{"formula": "MnNiAl2", "space_group": "P4/mmm", "property": "optical response and colour of a metal", "method": {"name": "r²SCAN", "program": "dft", "known_error": "In our tests on 21 metals, its reflectance near 633 nm missed the measured one by 4 percentage points in the median, but by 19 to 28 in copper, TiN and AuAl₂, and in an earlier test by 38 in VN."}, "notes": ["The spectrum is that of independent particles, without local fields or spin–orbit coupling. The free electrons' damping isn't calculated, but taken as 0.1 eV. The transitions between bands are smeared by 0.1 eV, and their lifetimes, which would smooth peaks and dips, are left out.", "A reflectance is a flat surface's at normal incidence, and the colour is that of its mirror reflection in daylight. They and ε are means over polarisations. The film is free-standing and has that mean ε, and the sunlight is AM1.5G. The sphere is far smaller than the wavelength, and a value for a range is a mean over photon energy.", "These are the figures of the magnetic order that is given, and can change much with that order. The plasma energy and colour can be far off if the moments are false.", "The lowest plasmon is taken as the first energy at which ε₁ rises through zero with an ε₂ under 2, or under 5 if that zero is sharp. The strongest peak of energy loss can lie far higher. Over 8 eV ε₁ often grazes zero, so the plasmon can be many eV wide, and another zero could have counted. Its energy hasn't been tested against measurement.", "The remaining notes are on the crystal's structure and ground state.", "r²SCAN can give a metal moments that are too large, or that the real one lacks, and can choose the wrong order."], "structure": {"cell": {"a": 2.796, "c": 6.497}, "sites": [["Mn", "1a", 0, 0, 0], ["Ni", "1b", 0, 0, 0.5], ["Al", "2h", 0.5, 0.5, 0.2702]], "relaxed_in": "r²SCAN", "starting_structure": "a calculated one from the Materials Project"}, "values": {"unscreened_plasma_energy_of_free_electrons_eV": 5.53, "least_unscreened_plasma_energy_over_polarisations_eV": 5.12, "polarisation_of_plasmon_and_onset": "along c", "lowest_plasmon_eV": 18.4, "interband_onset_eV": null, "reflectance_percent": {"450 nm": 46, "550 nm": 43, "633 nm": 47, "650 nm": 50}, "permittivity_at_633_nm": {"ε1": -1.1, "ε2": 11}, "interband_ε2": {"0.5 eV": 48, "0.75 eV": 29, "1 eV": 23, "1.25 eV": 20, "1.5 eV": 15, "2 eV": 11, "3 eV": 13, "5 eV": 9.2}, "plasmonic_quality_−ε1/ε2_at_633_nm": 0.1, "colour_CIELAB": {"L*": 72, "a*": 2, "b*": -1, "C*": 2}, "sunlight_absorbed_by_an_opaque_piece_percent": 42, "daylight_through_a_10_nm_film_percent": 34, "width_of_hyperbolic_range_eV": 0.0, "absorption_of_a_small_sphere_in_water_um2_per_um3": {"400 to 700 nm": 18, "700 to 1350 nm": 6.9}, "mean_interband_ε2_from_800_to_2500_nm": 25}, "ground_state": {"method": "r²SCAN", "program": "dft", "energy_above_hull_meV_per_atom": 9, "magnetic_order": "ferromagnetic"}, "notes_on_the_results": {"notes": ["The free electrons' plasma energy is 5.53 eV (5.1 across c and 6.3 along c). The plasmon is given for light polarised along c, where the crystal conducts best. That polarisation's ε₁ first rises through zero at 2.09 eV, but with an ε₂ of 11 that is too damped to count as a plasmon. The lowest zero that is sharp, or has little loss, is the plasmon at 18.40 eV.", "Up to 8 eV, the mean ε₂ of the transitions between bands has a local peak of 12 at 4.6 eV. For light polarised along c, the ε₂ of the transitions between bands is already over 1 at 0.3 eV, the lowest energy that is looked at, so no onset is given. A clear window, in which it stays under 1 just above the plasmon, is looked for only where the plasmon lies under 5 eV.", "At 633 nm, depending on the polarisation, it reflects 46% across c and 49% along c, a contrast of 4 points by the unrounded values.", "Between 0.5 and 5 eV, a small sphere of it in water absorbs with its most prominent peak at 3.90 eV, where its cross-section for each volume is 43 μm² per μm³ and ε is −2.4 + 6.6i for the polarisation that absorbs most. The sphere's plasmon needs ε₁ near −3.5 and a small ε₂.", "From 2.90 eV to 4.06 eV, ε₁ is negative for one polarisation and positive for another, and that is the widest of several such stretches. But to count as hyperbolic it has to be larger in size than ε₂ in both, and no such range is 0.05 eV wide. Within that stretch it comes nearest at 3.92 eV, where ε is 2.6 + 8.0i across c and −2.1 + 6.5i along c."]}, "run_times": {"this_property": ["r²SCAN single point with independent-particle optics (4 atoms, 4,332 k-points, 2,166-point k-mesh for the optics, 49 bands, k·p interpolation between the k-points, spin-polarised): 87 s on 4 vCPUs (AMD EPYC)."]}}